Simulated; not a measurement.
{"molecule": "In(CF3)", "what": "The cross section and rate for the ionisation of (trifluoromethyl)indium by electrons, with its polarisability, in the gas", "formula": "CF3In", "ligands": {"CF3": "trifluoromethyl"}, "about": "Each species is calculated as one molecule in vacuum, in its lowest form found. Molecules are chosen to fill series, and some have never been made.", "series": ["The ions of M(CF3), in the gas", "The ions of InX, in the gas", "The ions of InMeₙ(CF3), in the gas", "The ions of In(CF3)ₙ, in the gas"], "method": {"structure": "The lowest form found of the neutral, a singlet, from starts that the learned potential OrbMol-v2 proposed. It was relaxed in ωB97X-D3(BJ), in PySCF.", "cross_section": "The binary-encounter-Bethe (BEB) model of Kim and Rudd (Phys. Rev. A 50, 3954), a formula with no fitted constant, on the binding and kinetic energies of Hartree–Fock orbitals from PySCF 2.15.1. Those are in def2-TZVP. The level with the largest share (94%) of the orbital that ωB97X-D3(BJ)'s ion lacks is moved to ωB97M-V's vertical ionisation energy, as is any that lies above that, and the others keep Hartree–Fock's energies, which are often too deep. The rates depend strongly on those levels, so they're rougher than the peak. It's the total over all the ions that a collision gives, but leaves out excitation followed by autoionisation. Orbitals of like energies are listed together. Atoms beyond Ne have that basis uncontracted, and SBKJC core potentials, after Huo and Kim (Chem. Phys. Lett. 319, 576). Ionisation from those cores is left out.", "on_G₀W₀'s_levels": "The same sum, on ωB97X-D3(BJ)'s orbitals in that basis, with their binding energies from PySCF's G₀W₀ (density-fitted, by analytic continuation), and with no level moved. Each estimates a band of the photoelectron spectrum, without spin–orbit coupling, though beyond about 20 eV a real band often breaks up into satellites. Levels that DFT puts deeper than 40 eV only keep DFT's energies, and are marked so. A level's make-up is Löwdin's, in the free atoms' orbitals.", "dipole_and_polarisability": "ωB97M-V without its VV10 term, in PySCF, with all electrons in x2c-TZVPPall and diffuse functions. The polarisability is the electronic part alone, from the dipole in small static fields."}, "checks_against_measurements": ["On 13 measured peak cross sections of main-group molecules (etchants, CO2 and halides of Si, Ga, Ge and Sn), BEB on Hartree–Fock's levels is off by a mean of 1.54 Å² (20.6%), and it misses the limits that were set beforehand (20% in values, 50% in their differences, and 85% of those with the right sign). Its mean signed error is -9.8%, and its largest is 3.71 Å². Its differences between related molecules are 38% off, and 10 of the 11 that are clearly not zero have the right sign. On those 13, BEB on G₀W₀'s levels is off by 22.7%, and misses the limits too. On 7 more (alcohols, oxides of nitrogen and C2H2), which are too few to judge, the two are off by 12.5% and 20.6%, or 16.1% and 19.5% with a rough value for SiMe4.", "The rates, and the cross sections away from the peak, aren't checked.", "On 240 measured photoelectron bands up to 20 eV, of 50 small closed-shell molecules with no metal (matched in order), G₀W₀ is off by a mean of 0.24 eV (1.6%) and at most 1.0 eV, which passes the limit of 3% that was set beforehand. On 58 measured first bands of closed shells, many with heavy atoms, G₀W₀ is off by a mean of 0.15 eV (1.3%) and at most 0.5 eV, which passes the limit of 3% that was set beforehand. Radicals' aren't checked.", "On 16 measured polarisabilities (of hydrides, halides, three metallocenes and OsO4), ωB97M-V is off by a mean of 0.31 Å³ (3.6%), which passes the limit of 6% that was set beforehand, as do its trends. It had no case like this one, so this counts as unchecked."], "vertical_ionisation_energy_eV": {"ωB97M-V": 8.76, "PBE0-D3(BJ)": 8.6, "r²SCAN-D4": 8.49, "B2GP-PLYP-D3(BJ)": 8.76, "CCSD(T)": 8.84}, "Hartree–Fock_orbitals_[binding_eV,kinetic_eV,electrons]": [[8.8, 31.8, 2, "moved to the ionisation energy"], [13.2, 45.5, 2], [16.6, 93.8, 2], [17.0, 90.6, 4], [18.2, 84.5, 4], [20.6, 65.6, 2], [20.9, 75.4, 4], [24.9, 79.8, 2], [28.4, 122.3, 10], [43.1, 105.7, 4], [45.5, 92.3, 2], [97.9, 89.5, 6], [145.3, 59.8, 2], [311.0, 436.6, 2], [715.6, 1013.4, 6]], "BEB_cross_section_Å²": {"10 eV": 0.228, "12 eV": 0.596, "15 eV": 1.16, "20 eV": 2.2, "30 eV": 4.38, "50 eV": 6.92, "70 eV": 7.93, "100 eV": 8.32, "200 eV": 7.5, "500 eV": 4.95, "1000 eV": 3.17}, "its_peak": {"eV": 104, "Å²": 8.32}, "BEB_rate_coefficient_for_Maxwellian_electrons_m³_per_s": {"kT = 2 eV": {"value": 2.8e-16, "with_the_methods'_highest_and_lowest_ionisation_energies": [2.7e-16, 3.3e-16]}, "kT = 3 eV": {"value": 1.7e-15, "with_the_methods'_highest_and_lowest_ionisation_energies": [1.7e-15, 2e-15]}, "kT = 5 eV": {"value": 9.4e-15, "with_the_methods'_highest_and_lowest_ionisation_energies": [9.2e-15, 1e-14]}, "kT = 10 eV": {"value": 4.7e-14, "with_the_methods'_highest_and_lowest_ionisation_energies": [4.7e-14, 4.9e-14]}}, "on_G₀W₀'s_levels": {"G₀W₀_levels_[binding_eV,kinetic_eV,electrons,make-up]": [[8.8, 43.6, 2, "28% In 5s, 23% In 5p"], [12.6, 42.6, 2, "60% In 5s, 29% F 2p"], [14.2, 95.8, 2, "100% F 2p"], [14.7, 91.6, 4, "99% F 2p"], [15.8, 84.9, 4, "99% F 2p"], [18.0, 59.4, 2, "60% F 2p, 27% C 2p"], [18.8, 77.0, 4, "77% F 2p"], [22.1, 83.8, 2, "58% F 2p"], [25.3, 120.9, 10, "99% In 4d"], [36.8, 106.3, 4, "84% F 2s"], [39.2, 90.7, 2, "70% F 2s"], [85.5, 89.9, 6, "100% In 4p", "DFT's"], [128.7, 60.5, 2, "100% In 4s", "DFT's"], [284.5, 436.0, 2, "100% C 1s", "DFT's"], [673.8, 1012.8, 6, "100% F 1s", "DFT's"]], "BEB_cross_section_Å²": {"10 eV": 0.178, "12 eV": 0.477, "15 eV": 1.05, "20 eV": 2.5, "30 eV": 5.16, "50 eV": 8.07, "70 eV": 9.19, "100 eV": 9.6, "200 eV": 8.61, "500 eV": 5.65, "1000 eV": 3.6}, "its_peak": {"eV": 103, "Å²": 9.61}, "BEB_rate_coefficient_for_Maxwellian_electrons_m³_per_s": {"kT = 2 eV": 2.4e-16, "kT = 3 eV": 1.7e-15, "kT = 5 eV": 1e-14, "kT = 10 eV": 5.3e-14}, "agreement": "Its first level, at 8.80 eV, is 1% above ωB97M-V's vertical ionisation energy without its spin–orbit shift. Its peak is 15% above that on Hartree–Fock's levels, and its rate at kT = 3 eV is 5% below theirs."}, "in_ωB97M-V": {"dipole_moment_D": 3.73, "mean_polarisability_Å³": 9.02}, "atoms_in_ωB97X-D3(BJ)_Å": "In 0.000 0.000 0.000; F 2.713 -0.532 -1.466; C 2.060 0.539 -0.918; F 1.981 1.466 -1.922; F 2.936 1.067 -0.007", "run_times": ["ωB97X-D3(BJ) relaxations of a neutral species, with its vibrations, and its single points in four functionals and with spin–orbit coupling, and its ions at that structure, its Hartree–Fock orbitals and its dipole in small fields, in PySCF (5 atoms): 361 s on 4 vCPUs (AMD EPYC).", "ωB97X-D3(BJ) single points of a neutral and its cation, with the neutral's Hartree–Fock orbitals and G0W0 levels, in PySCF (5 atoms): 26 s on 4 vCPUs (AMD EPYC)."]}